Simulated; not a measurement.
{"formula": "Sr3MgTc2O9", "space_group": "P-3m1", "property": "altermagnetism and spin splitting", "method": {"name": "r²SCAN", "program": "dft", "known_error": "Its classing of a given order agreed with a second analysis for all 137 antiferromagnets in our tests, so it is as sure as the calculated order and structure."}, "notes": ["These values belong to the calculated collinear order, which may well not be the real one, and another order would have others.", "The remaining notes are on the crystal's structure and ground state.", "r²SCAN can choose the wrong magnetic order, or give one to a crystal that really has none."], "caution": "The crystal's structure or ground state is in some doubt; see the notes after the results.", "structure": {"cell": {"a": 5.57, "c": 6.835}, "sites": [["Sr", "1a", 0, 0, 0], ["Sr", "2d", "1/3", "2/3", 0.3424], ["Mg", "1b", 0, 0, 0.5], ["Tc", "2d", "1/3", "2/3", 0.8306], ["O", "3e", 0.5, 0, 0], ["O", "6i", 0.171, 0.829, 0.6733]], "relaxed_in": "r²SCAN", "starting_structure": "a calculated one from the Alexandria database"}, "values": {"is_altermagnet": false, "largest_spin_moment_within_a_sphere_μB": 0.89}, "ground_state": {"method": "r²SCAN", "program": "dft", "energy_above_hull_meV_per_atom": 0, "magnetic_order": "antiferromagnetic", "kind_of_order_is_decided_in_this_method": false}, "notes_on_the_results": {"notes": ["In the calculated order, spins are opposed in 2/3 of the Tc–Tc pairs at 3.96 Å and in 1/3 at 5.55 Å. The real crystal's pattern can be another.", "It isn't an altermagnet, since a translation takes one spin's atoms to the other's, which makes the two spins' bands the same at every k-point. None of the orders that were searched is one.", "The remaining notes are on the crystal's structure and ground state.", "The magnetic order is in doubt, since the runs that ranked the orders may have filled the orbitals differently.", "In its magnetic order, a distortion strains the crystal by up to 1.7% and shifts atoms by up to 0.02 Å, which is averaged out in the structure that is given.", "Without a U, the gap in r²SCAN of a compound with moments on an open d shell can be several times too narrow."]}}